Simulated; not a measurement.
{"formula": "VMnRu", "space_group": "P3m1", "property": "Mössbauer parameters", "of": {"nucleus": "99Ru"}, "method": {"name": "r²SCAN", "program": "dft", "known_error": "In our tests its isomer shifts missed 11 measured ones by 0.06 mm/s on average, of a range of 1.9."}, "notes": ["The parameters are for atoms at rest. Velocities are for the γ ray of 89.4 keV. The coupling is eQVzz, for the excited level's tabulated quadrupole moment Q of +231 mb (Stone, IAEA, INDC(NDS)-0833, 2021). A site's number counts its element's sites in the structure's order.", "The hyperfine field rests on the calculated magnetic order, leaves out its orbital and dipolar parts, which can be as large, and isn't given as a value. In our tests on two oxides, with parallel spins, it was 0.9 and 2.9 times the measured one.", "The isomer shift is against Ru metal, from the density at the nucleus by a straight line that is fitted to the measured shifts of 11 sites. Four of those are complex ions, which we calculated in salts of our own choice. We haven't compared this nucleus's calculated couplings with measured ones.", "The gradients are those of the magnetic state, whose order, uneven filling of the orbitals or slight distortion can give a site a gradient or an asymmetry that the structure's symmetry forbids.", "A range runs over a site's atoms, which the magnetic state makes differ.", "The remaining notes are on the crystal's structure and ground state.", "r²SCAN can give a metal moments that are too large, or that the real one lacks, and can choose the wrong order.", "r²SCAN's large moments on Mn made several metals' volumes over 5% too large in our tests."], "caution": "The crystal's structure or ground state is in some doubt; see the notes after the results.", "values": {"sites": {"Ru1": {"isomer_shift_mm_per_s": 0.03, "quadrupole_coupling_mm_per_s": {"from": 0.22, "to": 0.27}, "Vzz_1e21_V_per_m2": {"from": 2.85, "to": 3.46}, "asymmetry": {"from": 0.0, "to": 0.73}, "contact_hyperfine_field_T": null}, "Ru2": {"isomer_shift_mm_per_s": {"from": 0.01, "to": 0.04}, "quadrupole_coupling_mm_per_s": {"from": -0.31, "to": 0.03}, "Vzz_1e21_V_per_m2": {"from": -3.98, "to": 0.4}, "asymmetry": {"from": 0.0, "to": 0.08}, "Vzz_axis": "along c (towards a neighbouring Mn)", "contact_hyperfine_field_T": null}}, "mean_isomer_shift_mm_per_s": 0.03}, "structure": {"cell": {"a": 4.244, "c": 5.17}, "sites": [["V", "1a", 0, 0, 0], ["V", "1b", "1/3", "2/3", 0.3538], ["Mn", "1a", 0, 0, 0.4955], ["Mn", "1c", "2/3", "1/3", 0.6748], ["Ru", "1b", "1/3", "2/3", 0.8509], ["Ru", "1c", "2/3", "1/3", 0.1787]], "relaxed_in": "r²SCAN", "starting_structure": "a calculated one from the Alexandria database"}, "ground_state": {"method": "r²SCAN", "program": "dft", "energy_above_hull_meV_per_atom": 43, "magnetic_order": "ferrimagnetic"}, "notes_on_the_results": {"notes": ["At Ru1 the calculation gives a contact hyperfine field of −35.1 to −19.7 T, counted as positive along the crystal's net spin moment.", "At Ru2 the calculation gives a contact hyperfine field of −25.7 to −4.2 T, counted as positive along the crystal's net spin moment.", "By Löwdin's projections, Ru1's d orbitals hold 7.45 electrons, and dxy + dx²−y² − (dxz + dyz)/2 − dz² is +0.04, with z along the axis of Vzz; Ru2's d orbitals hold 7.43 electrons, and dxy + dx²−y² − (dxz + dyz)/2 − dz² is −0.10, with z along the axis of Vzz. These counts move charge from anions to cations, so they compare only between sites with like neighbours, and to about 0.03 electron. A positive imbalance makes Vzz more positive, but uneven p orbitals, which aren't counted, often outweigh it.", "The remaining notes are on the crystal's structure and ground state.", "In its magnetic order, a distortion shifts atoms by up to 0.05 Å, which is averaged out in the structure that is given."]}, "run_times": {"this_property": ["r²SCAN single point with electric field gradients, 2 runs (24 atoms, spin-polarised): 2.6 min (288 k-points) and 3.9 min (576 k-points) on 16 vCPUs (AMD EPYC).", "r²SCAN single point (24 atoms, 288 k-points, spin-polarised): 3.1 min on 16 vCPUs (AMD EPYC).", "Together these used 2.6 vCPU-hours."]}}